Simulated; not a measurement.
{"formula": "TiSi2", "space_group": "Cmcm", "property": "lattice thermal conductivity", "of": {"temperature_K": 300}, "method": {"name": "the phonons' Boltzmann equation with three-phonon, four-phonon and isotope scattering but none by electrons, and wave-like tunnelling between branches, on forces from r²SCAN", "program": "The DFT code, phono3py 4.13 and FourPhonon 1.3, with our own scripts for the force constants", "known_error": "In our test on six metals, against the lattice's part in published calculations that have the electrons' scattering, three came within 15% and three were about 2 to 4 times too high, and four carbides and nitrides that we checked for their high values were 4 to 9 times too high."}, "notes": ["The conductivity is a mean over directions, for the perfect lattice as it is at 0 K, whether or not that survives to this temperature.", "The force constants were fitted to the forces in 156 randomly displaced supercells, without the long-range forces of Born charges, which need a gap.", "In r²SCAN the crystal has no gap, or one of under 0.1 eV. Heat that electrons carry, which is most of a good metal's, is left out, and so is their scattering of phonons. In our test, InAs, InSb and black phosphorus, whose calculated gaps are under 0.1 eV, came within 13% of their measured conductivities. Cu, TiC and θ-TaN came within 15% of the lattice's part in published calculations that have that scattering, but W was 4 times as high. Al was about 2 to 3.5 times as high as published even without it.", "The strongest bonds set the cubic forces' share, which says little of a loosely held atom.", "The carriers' medians are weighted by the heat that each mode carries, and that of the free path needn't be the product of the other two. These medians follow whichever modes still carry the heat, so more scattering can raise them.", "The carriers' speed along a direction is only its part that way, and the figures that name no direction are of the mean.", "Branches are counted from the lowest at each wavevector.", "The phonons' mesh has 2,250 wavevectors, and a listed mode's share of the heat is that of all its equivalent wavevectors together. The modes nearest Γ also stand for the longer waves that the mesh misses, so their shares, and those of the lowest frequencies, depend on the mesh.", "Tunnelling between branches is in the conductivity, and is left out of the shares of the heat and of the medians. Tunnelling isn't calculated again for any figure in grains, with one isotope or without four-phonon scattering.", "The grains' walls are taken to scatter every phonon.", "The heat capacity and the diffusivity too are the vibrations' alone.", "The supercells' electrons are smeared by 0.2 eV, which weakens any anomaly that comes from the Fermi surface.", "Wavevectors q are in the reciprocal axes of the conventional cell."], "structure": {"cell": {"a": 3.526, "b": 13.509, "c": 3.567}, "sites": [["Ti", "4c", 0, 0.1032, 0.25], ["Si", "4c", 0, 0.4417, 0.25], ["Si", "4c", 0, 0.7504, 0.25]], "relaxed_in": "r²SCAN", "starting_structure": "a calculated one from the Materials Project"}, "values": {"conductivity_W_per_m_K": 38, "conductivity_by_axis_W_per_m_K": {"a": 44, "b": 19, "c": 52}, "isotopically_pure_conductivity_W_per_m_K": 43, "conductivity_in_100_nm_grains_W_per_m_K": 25, "lattice_thermal_diffusivity_mm2_per_s": 15, "isochoric_heat_capacity_MJ_per_m3_K": 2.47, "heat_carriers": {"median_free_path_nm": 36, "median_speed_km_per_s": 3.9, "median_lifetime_ps": 9.4, "percent_of_heat_capacity_that_carries_half_the_heat": 6.4}, "heat_carriers_along_the_best_direction": {"median_speed_km_per_s": 2.9, "median_lifetime_ps": 9.1, "percent_of_heat_capacity_that_carries_half_the_heat": 5.2}, "heat_carriers_along_the_worst_direction": {"median_speed_km_per_s": 3.3, "median_lifetime_ps": 9.5, "percent_of_heat_capacity_that_carries_half_the_heat": 1.1}, "frequency_below_which_heat_is_carried_cm-1": {"50%": 195, "90%": 298}, "percent_of_heat_by_frequency_cm-1": {"0 to 50": 7, "50 to 100": 14, "100 to 150": 14, "150 to 200": 18, "200 to 250": 23, "250 to 300": 16, "300 to 350": 6, "over 350": 3}, "percent_of_heat_by_branch": {"1": 16, "2": 15, "3": 21, "4": 9, "5": 8, "6": 7, "7 to 18": 23}, "modes_that_carry_the_most_heat": [{"branch": 3, "at": "q = (1/15, 0, 0)", "equivalent_wavevectors": 2, "frequency_cm-1": 52, "speed_km_per_s": 8.2, "lifetime_ps": 110, "percent_of_heat": 1.7}, {"branch": 3, "at": "q = (0, 0, 1/15)", "equivalent_wavevectors": 2, "frequency_cm-1": 55, "speed_km_per_s": 8.8, "lifetime_ps": 84, "percent_of_heat": 1.5}, {"branch": 3, "at": "q = (0, 1/5, 0)", "equivalent_wavevectors": 2, "frequency_cm-1": 34, "speed_km_per_s": 6.9, "lifetime_ps": 130, "percent_of_heat": 1.1}, {"branch": 3, "at": "q = (0, 1/5, 1/15)", "equivalent_wavevectors": 4, "frequency_cm-1": 68, "speed_km_per_s": 8.4, "lifetime_ps": 33, "percent_of_heat": 0.9}, {"branch": 1, "at": "q = (1/15, 0, 1/15)", "equivalent_wavevectors": 4, "frequency_cm-1": 43, "speed_km_per_s": 4.7, "lifetime_ps": 98, "percent_of_heat": 0.8}, {"branch": 3, "at": "q = (1/15, 1/5, 0)", "equivalent_wavevectors": 4, "frequency_cm-1": 66, "speed_km_per_s": 8.1, "lifetime_ps": 33, "percent_of_heat": 0.8}, {"branch": 1, "at": "q = (1/15, 1/5, 1/15)", "equivalent_wavevectors": 8, "frequency_cm-1": 50, "speed_km_per_s": 4.8, "lifetime_ps": 48, "percent_of_heat": 0.8}, {"branch": 3, "at": "q = (1/15, 1/5, 1/15)", "equivalent_wavevectors": 8, "frequency_cm-1": 90, "speed_km_per_s": 8.7, "lifetime_ps": 12, "percent_of_heat": 0.6}], "heat_capacity_weighted_anharmonic_linewidth_percent_of_frequency": 0.35, "cubic_forces_at_classical_thermal_displacements_percent_of_harmonic": 14, "four_phonon_percent_of_heat_carrying_phonons_scattering": 9, "tunnelling_percent_of_conductivity": 1}, "measured": ["Measured on TiSi2 (Fddd): thermal conductivity 46 W/(m K) (298 K).", "Measured on TiSi2 (ε): thermal conductivity 46.4 W/(m K) (293 K).", "Measured on TiSi2 (orthorhombic, Fddd): thermal conductivity 0.46 W/(cm K).", "Measured on TiSi2 (Fddd): thermal conductivity 46.4 W/(m K) (293 K)."], "ground_state": {"method": "r²SCAN", "program": "dft", "energy_above_hull_meV_per_atom": 0, "magnetic_order": "none"}, "notes_on_the_results": {"notes": ["The conductivity would be 12% higher without four-phonon scattering, and 2% lower in the relaxation-time approximation.", "Our own correction for the longest sound waves, which phono3py's mesh samples poorly, gives 5% of the conductivity.", "A separate calculation of its harmonic spectrum, by frozen waves, found no imaginary mode at its own wavevectors."]}, "run_times": {"this_property": ["Drawing of randomly displaced supercells: 1 s on 4 vCPUs (AMD EPYC).", "r²SCAN single point, 152 runs: from 5 s (18 atoms, 84 k-points) to 52 s (30 atoms, 100 k-points) on 16 vCPUs, summing to 38 min.", "r²SCAN single point, 8 runs (18 atoms, 63 k-points): 12 to 16 s each on 4 vCPUs (AMD EPYC), summing to 1.9 min.", "phono3py and FourPhonon, phonon Boltzmann transport with three-phonon scattering and randomly sampled four-phonon processes, after a fit of force constants to given forces (6 atoms, 2,250 three-phonon q-points): 8.5 min on 16 vCPUs (Intel Xeon).", "Together these used 13 vCPU-hours."]}}